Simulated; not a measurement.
{"formula": "Ag2CuAuF6", "space_group": "P-1", "property": "effective masses", "method": {"name": "r²SCAN without spin–orbit coupling or phonons, as the bare bands' conductivity masses, averaged over each edge's carriers at 300 K", "program": "The DFT code and BoltzTraP2 26.3.1"}, "notes": ["A carrier's mass is the harmonic mean over directions.", "The distance to the next band is the least at one k-point, among the states within 0.1 eV of the edge.", "The moments are held in their order, which a real crystal may have lost at 300 K. Another order, even of nearly the same energy, can halve or double a heavy mass.", "The remaining notes are on the crystal's structure and ground state.", "r²SCAN can choose the wrong magnetic order, or give one to a crystal that really has none."], "caution": "Some of these results are doubtful; see the notes after them.", "values": {"electron_mass_mₑ": 4.4, "electron_masses_by_direction_mₑ": {"along [101]": 2.2, "at 9° from [10−1]": 5.5, "at 7° from the normal to the ac plane": 27}, "electron_density_of_states_mass_mₑ": 5.2, "effective_density_of_conduction_states_at_300_K_per_cm3": 3e+20, "distance_to_the_next_conduction_band_of_its_spin_eV": 0.43, "hole_mass_mₑ": 5.7, "hole_masses_by_direction_mₑ": {"at 10° from [101]": 2.9, "at 6° from [1−1−1]": 8.0, "at 8° from [110]": 18}, "hole_density_of_states_mass_mₑ": 5.8, "effective_density_of_valence_states_at_300_K_per_cm3": 3.5e+20, "distance_to_the_next_valence_band_of_its_spin_eV": 0.17}, "structure": {"cell": {"a": 5.114, "b": 5.665, "c": 5.63, "alpha": 116.84, "beta": 89.62, "gamma": 108.71}, "sites": [["Ag", "2i", 0.3011, 0.4908, 0.7092], ["Cu", "1a", 0, 0, 0], ["Au", "1f", 0.5, 0, 0.5], ["F", "2i", 0.1156, 0.8016, 0.5841], ["F", "2i", 0.2548, 0.3573, 0.0796], ["F", "2i", 0.2859, 0.9154, 0.1352]], "relaxed_in": "r²SCAN", "starting_structure": "a calculated one from the Alexandria database"}, "ground_state": {"method": "r²SCAN", "program": "dft", "energy_above_hull_meV_per_atom": 68, "magnetic_order": "antiferromagnetic"}, "notes_on_the_results": {"notes": ["The gap of these bands, 0.85 eV, is well under HSE06's, 2.56, but HSE06 can overstate the gaps of such compounds, so either may be the nearer.", "The magnetic cell is twice as large as the crystal's primitive cell. That folds the bands, so the next band can be the same one, brought from another wavevector.", "The remaining notes are on the crystal's structure and ground state.", "Without a U, the gap in r²SCAN of a compound with moments on an open d shell can be several times too narrow."], "on_the_method": {"known_error": "We have no test on magnets or on bands as narrow as its electrons' and holes', whose masses depend strongly on the functional, and whose real carriers often hop as small polarons."}}, "run_times": {"this_property": ["r²SCAN single point with band energies, 5 runs (20 atoms, 144 k-points, spin-polarised): from 22 s (bands at 21 k-points) to 78 s (bands at 320 k-points) on 16 vCPUs (AMD EPYC), summing to 4.3 min.", "BoltzTraP2, band interpolation and Boltzmann transport (20 atoms, 10 bands, 375 irreducible k-points): 14 s on 4 vCPUs (AMD EPYC).", "Together these used 70 vCPU-minutes."]}}